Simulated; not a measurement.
{"formula": "CuScTe2", "space_group": "P3m1", "property": "spin–orbit splittings at the band edges", "method": {"name": "r²SCAN with spin–orbit coupling", "program": "dft", "known_error": "In our tests on 11 semiconductors with no atom heavier than tellurium, r²SCAN's split-off energies were typically 5% under the measured ones (in Carrier and Wei, arXiv:cond-mat/0403409), while its gaps are usually too narrow, and its spin splittings have had only one test against measurement (Sakano et al., arXiv:1205.3005)."}, "notes": ["The bands, and so the gap, were made self-consistent with spin–orbit coupling, with no atom moved.", "The remaining notes are on the crystal's structure and ground state.", "r²SCAN+rVV10 puts Cu's and Ag's filled d levels too high, so such a compound's gap is typically 0.6 to 1.1 eV too narrow, and can close.", "With spin–orbit coupling a gap in r²SCAN+rVV10 is usually too narrow, so it needn't be nearer the real one than the gap without."], "caution": "Some of these results are doubtful; see the notes after them.", "structure": {"cell": {"a": 4.19, "c": 6.726}, "sites": [["Cu", "1a", 0, 0, 0], ["Sc", "1b", "1/3", "2/3", 0.3848], ["Te", "1a", 0, 0, 0.62], ["Te", "1c", "2/3", "1/3", 0.1218]], "relaxed_in": "r²SCAN+rVV10", "starting_structure": "a calculated one from the Open Quantum Materials Database"}, "values": {"r²SCAN_gap_without_the_coupling_eV": 0.39, "r²SCAN_gap_with_the_coupling_eV": 0.16, "valence_top_at": "Γ", "conduction_bottom_at": "L", "valence_split_off_energy_eV": 0.68, "valence_spin_splitting_meV": 0, "valence_spin_splitting_coefficient_α_eV_Å": 0.18, "conduction_spin_splitting_meV": 0, "conduction_spin_splitting_coefficient_α_eV_Å": "under 0.05"}, "ground_state": {"method": "r²SCAN+rVV10", "program": "dft", "energy_above_hull_meV_per_atom": 36, "magnetic_order": "none"}, "notes_on_the_results": {"notes": ["r²SCAN's gap with the coupling, 0.16 eV, is well under HSE06's with spin–orbit coupling, 0.57, which can make the spin splittings many times too large.", "Without the coupling, the valence edge at Γ has three levels within 12 meV. With it, the second pair of levels there lies 18 meV lower than the first, and the third 684 meV lower. That fits one threefold level which the crystal field has split, with a split-off energy of 675 meV, though the levels' orbitals weren't examined.", "Without the coupling, the conduction edge isn't a threefold level that lies clear of the other bands, so it gets no split-off energy.", "Spins at the valence edge: the band's two branches lie within 1 meV of each other. Near Γ they part by 2αk, with a linear coefficient α of 0.18 eV Å across [0 0 1] and next to nothing along it. The spins circle round the point at right angles to k, in Rashba's pattern. Their component along any one axis makes up at most 50% of their squared length, with each direction of k weighted by its splitting squared. Rashba's pattern makes up 100% of the spins' squared length, with the same weights.", "Spins at the conduction edge: the band's two branches lie within 1 meV of each other. Near L they have no splitting that is linear in k, or one with a coefficient under 0.05 eV Å. The fit gives about 0.026, which is too small to be resolved here.", "The remaining notes are on the crystal's structure and ground state.", "Another structure of this formula, one built by analogy with a form of AgScS₂, in space group R3m, lies 28 meV per atom below the crystal."]}, "run_times": {"this_property": ["r²SCAN single point, 2 runs (4 atoms): 6 s (144 k-points) and 9 s (450 k-points) on 4 vCPUs (AMD EPYC).", "r²SCAN single point with band energies, 3 runs (4 atoms, 288 k-points): from 8 s (bands at 15 k-points) to 17 s (bands at 174 k-points) on 4 vCPUs (AMD EPYC), summing to 34 s.", "r²SCAN+SOC single point with band energies (4 atoms, 196 k-points, with a search for the band edges over many further k-points): 8 s on 16 vCPUs (AMD EPYC).", "Together these used 5.4 vCPU-minutes."]}}